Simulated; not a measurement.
{"formula": "Lu2Si2O7", "space_group": "P4_32_12", "property": "refractive index and optical absorption", "method": {"name": "r²SCAN by independent particles, moved to HSE06's gap, without excitons, local fields, phonons or spin–orbit coupling", "program": "dft", "known_error": "In our tests on 54 crystals with direct gaps over 1.2 eV, it missed the refractive index measured below the gap by 3% on average, while Abbe numbers were about a quarter too high, and absorption near the edge was often only half the measured."}, "notes": ["r²SCAN puts lutetium's filled 4f level too high, so it may form the valence top here or mix into it, where a real crystal's doesn't.", "The onsets share the error of HSE06's gap. In our tests on 19 crystals other than halides to which it gave over 6 eV, HSE06 missed the measured gap, mostly an edge of absorption, by 0.65 eV on average, and was usually too narrow.", "The remaining notes are on the crystal's structure and ground state.", "A real form can lie above another if it is made at high pressure or temperature. DFT can also misrank two forms, as r²SCAN puts rutile above anatase, and hcp Co above bcc.", "The gap in r²SCAN is typically 20 to 30% too narrow, by our tests."], "caution": "The crystal's structure or ground state is in some doubt; see the notes after the results.", "values": {"refractive_index_at_long_wavelengths": 1.78, "electronic_permittivity": 3.18, "refractive_index_at_589_nm": 1.8, "refractive_index_at_589_nm_by_polarisation": {"across c": 1.8, "along c": 1.79}, "birefringence_at_long_wavelengths": 0.014, "birefringence_at_589_nm": 0.014, "abbe_number": 68, "onset_of_direct_absorption_at_1_per_μm_eV": 7.21, "onset_above_band_gap_eV": 0.18, "onset_of_direct_absorption_at_10_per_μm_eV": 7.89, "direct_absorption_at_589_nm_per_μm": 0, "efficiency_of_an_ideal_solar_cell_0.5_μm_thick_by_direct_absorption_percent": 0.0}, "measured": ["Measured on Lu2Si2O7 (C2/m): refractive index 1.74 (Ce-doped)."], "structure": {"cell": {"a": 6.556, "c": 11.953}, "sites": [["Lu", "8b", 0.1248, 0.3523, 0.3841], ["Si", "8b", 0.0987, 0.1528, 0.8721], ["O", "4a", 0.185, 0.185, 0], ["O", "8b", 0.0286, 0.0683, 0.6248], ["O", "8b", 0.0536, 0.6649, 0.3239], ["O", "8b", 0.1385, 0.3058, 0.2017]], "relaxed_in": "r²SCAN", "starting_structure": "a measured one from the Crystallography Open Database"}, "ground_state": {"method": "r²SCAN", "program": "dft", "energy_above_hull_meV_per_atom": 9, "magnetic_order": "none"}, "notes_on_the_results": {"notes": ["Every transition is moved up by 1.18 eV, which makes the least direct gap 7.14 eV, as in HSE06. The band gap in HSE06 is 7.03 eV, and without phonons nothing is absorbed between the two.", "The transition across r²SCAN's least direct gap, at Γ, is allowed: its Kane energy 2|p|²/m is 1.69 eV, as a mean over polarisations (0.00 across c and 5.1 along c). That is summed over the 2 transitions within about 0.03 eV of the lowest. Another strong transition lies only 0.06 eV higher, and isn't counted.", "Some polarisation reaches 1 per μm at 7.15 eV, and at 7.31 eV all of them do, a spread of 0.16 eV. By axis, it is first reached at 7.31 eV across c and 7.15 eV along c.", "Up to 14 eV, the mean ε₂, smoothed, has a peak of 4.6 at 11.6 eV.", "The remaining notes are on the crystal's structure and ground state.", "The crystal lies 9 meV per atom above another structure of this formula, a measured one (COD 8100597) in space group C2/m."]}, "run_times": {"this_property": ["HSE06 single point with band energies (44 atoms, 18 k-points, bands at 2 k-points): 4.1 min on 16 vCPUs (AMD EPYC).", "r²SCAN single point with independent-particle optics (44 atoms, 36 k-points, 165 empty bands): 7.6 min on 16 vCPUs (AMD EPYC).", "r²SCAN single point with independent-particle optics (44 atoms, 36 k-points, 1 k-point for the optics, 123 empty bands): 99 s on 4 vCPUs (AMD EPYC).", "Together these used 3.2 vCPU-hours."]}}